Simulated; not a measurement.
{"reaction": "BMe2Br → BMe2 + Br", "what": "Loss of Br from bromodimethylborane as a radical, in the gas", "ligands": {"Me": "methyl"}, "about": "Each species is calculated as one uncharged molecule in vacuum, in its lowest form found, whatever its form in a real solid, liquid or vapour. Molecules are chosen to fill series, and some have never been made.", "series": ["Loss of Br from MMe2Br as a radical, in the gas", "Loss of X from BMe2X as a radical, in the gas", "Loss of Br from BBrZ2 as a radical, in the gas"], "method": {"program": "The DFT code, in Gaussian basis sets, with all electrons and scalar relativity (X2C).", "structures": "Shapes, conformers and spins were searched with the learned potential OrbMol-v2. The lowest few of each spin were then relaxed in PBE0-D3(BJ), which also gave the harmonic vibrations. That used x2c-TZVPPall on C and H, and the energies' basis on other atoms.", "energies": "Single points on those structures, each with a search for lower electronic states, in x2c-TZVPPall (quadruple zeta from K on) with added diffuse functions, and with no counterpoise correction. Open shells are unrestricted, and so is a singlet where that lowers it. Each species has the spin that is lowest in ωB97M-V, which is the main method. ωB97M(2) is a double hybrid.", "CCSD(T)": "On restricted Hartree–Fock orbitals, in x2c-TZVPPall, plus MP2's change on going to x2c-QZVPPall with added diffuse functions. Hf to Hg instead have cc-pwCVTZ-PP and cc-pwCVQZ-PP, with core potentials. The valence is correlated, with any shells just under it, and the rest is frozen. It isn't extrapolated to a complete basis.", "thermal_terms": "An ideal gas at 1 bar, of rigid rotors with PBE0-D3(BJ)'s unscaled harmonic vibrations. The entropy of modes under about 100 cm⁻¹ is damped by Grimme's formula. Only one conformer counts, so entropies and free energies of floppy molecules are rough. All the methods share these terms, and the spin–orbit shift.", "charges_and_bond_orders": "Intrinsic charges and spin populations come from the DFT code's own form of intrinsic atomic orbitals, and bond orders are Wiberg–Mayer indices in similar orbitals.", "spin_orbit_coupling": "Only degenerate radicals' first-order lowering is counted, from their PBE0 orbitals, or for a free atom from the DFT code's built-in PBE atom."}, "check_against_measurements": "This reaction counts as unchecked, as the check had too few cases like it. On 36 measured main-group bond enthalpies (nearly all to H, halogens or alkyls, and none of them to Ga or In), ωB97M-V is off by a mean of 10 kJ/mol (3.1%), and passes the marks that were set beforehand.", "check_of_the_search": "Of 139 random reactions that were searched again, with 2.5 times the effort and other random starts, 0 of 263 species and 2 of 32 saddles came out over 4 kJ/mol lower. The largest fall in a barrier was 41 kJ/mol (13%). The reaction enthalpies moved by a mean of 0.1 kJ/mol (0.04%). That leaves out 1 whose repeat hadn't ended.", "products_less_reactants": {"enthalpy_at_298_K_kJ_per_mol": {"ωB97M-V": 441.0, "PBE0-D3(BJ)": 436.6, "r²SCAN-D4": 431.5, "ωB97M(2)": 446.9, "CCSD(T)": 444.2}, "agreement": "The 5 values agree on its sign. They span 15 kJ/mol, or 3% of ωB97M-V's.", "its_parts_kJ_per_mol": {"ωB97M-V electronic energy": 463.4, "spin–orbit shift": -15.4, "PBE0-D3(BJ) zero-point energy": -10.3, "heating to 298 K": 3.4}, "PBE0-D3(BJ)_entropy_at_298_K_J_per_mol_K": 134, "ωB97M-V_Gibbs_energy_at_1_bar_kJ_per_mol": {"298 K": 401, "500 K": 373, "700 K": 345}, "D3(BJ)_dispersion's_part_of_PBE0's_value_kJ_per_mol": 6.4}, "the_broken_bond_in_PBE0-D3(BJ)": {"ligand": "Br", "distances_Å": {"B–Br": 1.935}, "bond_order": 1.2, "relaxed_force_constant_N_per_m": 245, "ligand's_intrinsic_charge_e": -0.09, "ligand's_Bader_charge_e": -0.64, "electronic_energy_to_part_the_unrelaxed_fragments_kJ_per_mol": 460, "their_relaxation_afterwards_kJ_per_mol": {"the rest": -2, "the ligand": 0}}, "ceilings_on_the_rate": {"method": "A rough ceiling, as no path was searched: the equilibrium constant, times the rate at which the two products would rejoin if every collision of hard spheres 5 Å across did so, and at most kT/h. A barrier to rejoining, a change of spin or the need to line up makes the real rate lower, perhaps by powers of ten. It's the forward rate alone, in the high-pressure limit, so a small molecule at a reactor's pressure can be far slower, and a surface far faster. The rates aren't checked against measurements, and an error of 10 kJ/mol changes one 8-fold at 300 °C. The methods share their entropies, whose error can be tenfold too, and isn't in the spread.", "200 °C": {"log10_of_the_rate_per_s": {"ωB97M-V": -31.7, "PBE0-D3(BJ)": -31.2, "r²SCAN-D4": -30.7, "ωB97M(2)": -32.4, "CCSD(T)": -32.1}, "spread_across_methods_in_powers_of_ten": 1.7, "in_ωB97M-V": {"set_by": "the products' parting", "ΔH_kJ_per_mol": 441, "log10_of_the_prefactor_of_exp(−ΔH/RT)_per_s": 17.0}}, "300 °C": {"log10_of_the_rate_per_s": {"ωB97M-V": -23.2, "PBE0-D3(BJ)": -22.8, "r²SCAN-D4": -22.4, "ωB97M(2)": -23.8, "CCSD(T)": -23.5}, "spread_across_methods_in_powers_of_ten": 1.4, "in_ωB97M-V": {"set_by": "the products' parting", "ΔH_kJ_per_mol": 441, "log10_of_the_prefactor_of_exp(−ΔH/RT)_per_s": 17.0}}, "400 °C": {"log10_of_the_rate_per_s": {"ωB97M-V": -17.3, "PBE0-D3(BJ)": -16.9, "r²SCAN-D4": -16.5, "ωB97M(2)": -17.7, "CCSD(T)": -17.5}, "spread_across_methods_in_powers_of_ten": 1.2, "in_ωB97M-V": {"set_by": "the products' parting", "ΔH_kJ_per_mol": 441, "log10_of_the_prefactor_of_exp(−ΔH/RT)_per_s": 17.0}}}, "species": [{"species": "BMe2Br", "name": "bromodimethylborane", "formula": "C2H6BBr", "spin": "singlet", "starts_relaxed": {"by the learned potential": 16, "by DFT, until clearly higher": 1}, "in_PBE0-D3(BJ)": {"bonds_to_the_centre": [{"ligand": "Me", "count": 2, "distances_Å": {"B–C": 1.555}, "bond_order": 1.05, "relaxed_force_constant_N_per_m": 384, "ligand's_intrinsic_charge_e": -0.1}, {"ligand": "Br", "count": 1, "distances_Å": {"B–Br": 1.935}, "bond_order": 1.2, "relaxed_force_constant_N_per_m": 245, "ligand's_intrinsic_charge_e": -0.09}], "angles_degrees": {"Br–B–C": [118], "C–B–C": [124]}, "centre's_charge_e": {"intrinsic": 0.3, "Bader": 1.93}, "dipole_moment_D": 1.79, "highest_filled_level_eV": -7.84, "orbital_gap_eV": 6.95, "zero_point_energy_kJ_per_mol": 203.6, "entropy_at_298_K_J_per_mol_K": 332, "strongest_harmonic_infrared_bands_[cm⁻¹,km/mol]": [[501, 26], [1073, 215], [1171, 32], [1320, 34], [1340, 132]], "atoms_Å": "B 0.000 0.000 0.000; C 1.122 -0.682 -0.832; H 2.015 -0.071 -0.966; H 0.710 -0.859 -1.835; H 1.397 -1.662 -0.436; C -1.047 -0.766 0.857; H -0.616 -0.875 1.862; H -1.995 -0.243 0.979; H -1.224 -1.779 0.489; Br -0.099 1.932 -0.034"}}, {"species": "BMe2", "name": "dimethylboron", "formula": "C2H6B", "spin": "doublet", "⟨S²⟩_in_ωB97M-V": 0.751, "starts_relaxed": {"by the learned potential": 16, "by DFT, until clearly higher": 1}, "in_PBE0-D3(BJ)": {"bonds_to_the_centre": [{"ligand": "Me", "count": 2, "distances_Å": {"B–C": 1.544}, "bond_order": 1.09, "relaxed_force_constant_N_per_m": 382, "ligand's_intrinsic_charge_e": -0.12}], "angles_degrees": {"C–B–C": [129]}, "centre's_charge_e": {"intrinsic": 0.25, "Bader": 1.37}, "centre's_intrinsic_spin_population": 0.91, "dipole_moment_D": 1.06, "highest_filled_level_eV": -4.94, "orbital_gap_eV": 4.09, "zero_point_energy_kJ_per_mol": 193.3, "entropy_at_298_K_J_per_mol_K": 291, "strongest_harmonic_infrared_bands_[cm⁻¹,km/mol]": [[1009, 20], [1174, 29], [1328, 125], [1450, 16], [3056, 39]], "atoms_Å": "B 0.000 0.000 0.000; C -0.591 -1.391 -0.316; H -1.678 -1.278 -0.183; H -0.285 -2.186 0.365; H -0.435 -1.714 -1.353; C 0.295 1.178 -0.953; H -0.325 1.179 -1.859; H 1.333 1.023 -1.287; H 0.269 2.165 -0.491"}}, {"species": "Br", "name": "bromine atom", "formula": "Br", "smiles": "[Br]", "spin": "doublet", "⟨S²⟩_in_ωB97M-V": 0.752}], "run_times": ["search over shapes, conformers and spins, with the learned potential OrbMol-v2, 2 runs (9 to 10 atoms): 24 to 27 s each on 4 vCPUs (AMD EPYC).", "PBE0-D3(BJ) relaxations and vibrations, in the DFT code, 3 runs (1 to 10 atoms): 7 to 93 s each on 4 vCPUs (AMD EPYC, Intel Xeon).", "single points in four functionals, with PBE0's charges and bond orders, in the DFT code, 3 runs (1 to 10 atoms): 12 to 73 s each on 4 vCPUs (AMD EPYC, Intel Xeon).", "CCSD(T) in a triple-zeta basis, and MP2 in a quadruple-zeta one, in the DFT code, 2 runs (9 to 10 atoms): 32 to 48 s each on 8 vCPUs (AMD EPYC).", "CCSD(T) in a triple-zeta basis, and MP2 in a quadruple-zeta one, in the DFT code (1 atoms): 4 s on 4 vCPUs (AMD EPYC).", "PBE0-D3(BJ) single points of the two unrelaxed fragments, in the DFT code (9 atoms): 8 s on 4 vCPUs (AMD EPYC)."]}